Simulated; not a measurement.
{"step": "SiClI2* → SiI2* + Cl*", "face": "C49-TiSi₂(021)", "about": "Part of a network of reactions for the thermal atomic layer deposition of TiSi2 on itself. The slab was cut from the crystal at rev-vdW-DF2's lattice (a = 3.537, b = 13.585, c = 3.572 Å), and is 8.6 Å thick, with its lowest 56% of atoms held and Si outermost. In rev-vdW-DF2 it had the lowest surface energy, by only 0.1%, of 34 endings of 9 low-index faces that aren't polar, each in its smallest cell, at chemical potentials midway between those of the film's equilibria with its two neighbouring solids. In rev-vdW-DF2's tests of this slab with Cl, CO and an adatom, a finer k-mesh than the energies' moved an energy of adsorption by up to 0.010 eV (0.7%), a wider cell (where the site was the same) by 0.01 eV (0.8%), and more held layers by 0.04 eV (3.3%), where the percentages are of those energies' mean size. By rev-vdW-DF2's static energies this ending would take up more Si even at the film's Si-poor limit, so a lone fragment here binds to a face that would probably be partly covered. The solid TiSi2 of a cycle's reactions is the usual form, against which this one's static energy is -0.015 eV an atom in rev-vdW-DF2. The film is taken to be this form of the crystal, though it may grow in another, or be amorphous.", "method": "Plane-wave PAW DFT in our DFT code. rev-vdW-DF2 made the structures and vibrations, from starts that learned potentials proposed, and r²SCAN+rVV10, optB88-vdW and RPBE are single points on those structures. optB88-vdW is close kin to rev-vdW-DF2, so their agreement shows little, and RPBE has no dispersion, so it binds large fragments too weakly. A star marks what is adsorbed. Each fragment is alone in its cell on a clean face, where a film that grows is crowded and rough. Energies are electronic, with no zero-point energy unless they say so. The slab is Ti30Si60, with its lowest 50 atoms held, in a cell of 1.36 nm² by 25 Å, with a dipole correction. Its k-mesh is 2×2 shifted for structures and 3×3 for energies, which are extrapolated from a Gaussian smearing of 0.2 eV. Each energy had a search for lower electronic states. rev-vdW-DF2's also tested for a magnet, and the other methods have spin only where it found one. Wavenumbers are with the slab held still, so by the reduced mass the stretch of a bond to one of its atoms is too low, by up to about half where that atom is much the lighter. Reactants and products are each at their lowest found, and apart, from runs that aren't among those timed here. Atoms count as bonded within 1.22 times the sum of their covalent radii plus 0.1 Å, and hollows of different stacking aren't told apart.", "search": "The learned potential PET-MAD began 18 scans and 40 guesses with the bonds half made, and refined the lowest, which it also tried at 24 other places. Another learned potential climbed from 32 copies of the lowest tops. A second search began from a low pose of SiClI2* that DFT had relaxed. DFT tried 3 of the lowest paths, and a lower one may exist. Moves between sites and conformers are taken to be faster than the step. One calculator jumped between all these structures, which is the likely cause of any warning on its trajectory's energy.", "known_errors": ["Against 15 barriers of small molecules on Ru, Rh, Ir and NiAl, derived from measurements (three are those of functionals that match molecular beams, one of them RPBE), the mean absolute error was 0.41 eV (46% of the mean size) in rev-vdW-DF2, 0.50 (55%) in r²SCAN+rVV10, 0.35 (39%) in optB88-vdW and 0.16 (18%) in RPBE. On average rev-vdW-DF2 put the 7 from the gas 0.56 eV (77%) too low, the 5 splittings on the surface 0.29 eV (31%) too low and the 3 recombinations 0.28 eV (22%) too high. In rev-vdW-DF2, 29 differences between them of over 0.2 eV (0.87 on average) were 58% off, and 86% had the right sign. So rev-vdW-DF2 missed our pass mark (0.2 eV and 25%, with differences under 50% off and 85% right in sign). RPBE met it. Trends between faces are barely tested. No measured case had a halogen, a precursor or a large ligand, or was on Mo or a silicide.", "A random 162 steps were searched again on PET-MAD alone, about three times as hard and from another seed. In rev-vdW-DF2 its top was over 0.1 eV lower (about 14% of a typical barrier) in 24, and that much higher in 11. Only 10 of the lower ones were converged saddles that lead to the products, and those were at most 0.5 eV lower.", "As a test of the program alone, VASP made r²SCAN+rVV10 single points on the same structures for 1099 steps of smaller fragments without spin. Its barriers differed from our DFT code's by a mean 0.004 eV (0.6% of their mean size), and by at most 0.03."], "outcome": "The top is a saddle that was converged on DFT's forces, with a negative curvature along its mode. DFT relaxations from its two sides gave the structures before and after it. Those could stop at 0.05 eV/Å, so either may be a shelf and no true minimum.", "top_above_the_reactants_eV": {"rev-vdW-DF2": 0.54, "r²SCAN+rVV10": 0.71, "optB88-vdW": 0.51, "RPBE": 0.62, "range": "0.20 eV, 34% of their mean size (0.20 eV without RPBE)"}, "rates": {"about": "By transition-state theory, at kT/h over the highest in free energy of the top and the two sides, with no tunnelling, diffusion or count of equivalent paths. Where two fragments meet, a constant is per site, and is to be multiplied by both coverages. The adsorbate's atoms vibrate harmonically on a rigid slab, with imaginary modes and those under 50 cm⁻¹ raised to that, which understates the entropy of what is loosely bound.", "°C": [200, 300, 400], "forward": {"rev-vdW-DF2_zero_point_change_to_the_top_eV": -0.03, "rev-vdW-DF2_prefactor_over_the_top_at_300_°C_per_s": "8.8e+12", "log10_rate_constant_per_s": {"rev-vdW-DF2": [7.4, 8.4, 9.1], "r²SCAN+rVV10": [5.6, 6.9, 7.9], "optB88-vdW": [7.8, 8.7, 9.4], "RPBE": [6.6, 7.8, 8.6], "range": [2.2, 1.8, 1.5], "range_without_RPBE": [2.2, 1.8, 1.5]}}, "backward": {"rev-vdW-DF2_zero_point_change_to_the_top_eV": -0.03, "rev-vdW-DF2_prefactor_over_the_top_at_300_°C_per_s": "6.4e+12", "log10_rate_constant_per_s": {"rev-vdW-DF2": [2.6, 4.4, 5.7], "r²SCAN+rVV10": [0.1, 2.3, 3.9], "optB88-vdW": [2.8, 4.5, 5.8], "RPBE": [-0.4, 1.9, 3.6], "range": [3.2, 2.6, 2.2], "range_without_RPBE": [2.7, 2.2, 1.9]}}}, "in_rev-vdW-DF2": {"apart": {"SiClI2*": "Si to 1 Si and 1 Ti; I to 1 Si and 2 Ti; I to 1 Si and 1 Ti", "Cl*": "Cl to 1 Si and 1 Ti", "SiI2*": "I to 1 Si and 1 Ti; Si to 1 Si and 1 Ti"}, "along_the_path": {"before": {"eV_against_the_top_on_the_structures_mesh": -0.55, "parting_Cl1–Si2_Å": 2.1, "bonded": "Si to 1 Si and 1 Ti; I to 1 Si and 2 Ti; I to 1 Si and 1 Ti"}, "top": {"eV_against_the_top_on_the_structures_mesh": 0.0, "parting_Cl1–Si2_Å": 2.43, "bonded": "Cl to 1 Si; Si to 1 Si and 1 Ti; I to 1 Si and 2 Ti; I to 1 Si and 1 Ti"}, "after": {"eV_against_the_top_on_the_structures_mesh": -0.37, "parting_Cl1–Si2_Å": 3.35, "bonded": "Cl to 1 Si; Si to 1 Si and 1 Ti; I to 1 Si and 2 Ti; I to 1 Si and 1 Ti"}}, "at_the_top": {"bonds_to_the_slab_Å": {"Cl1–Si(s)": [2.51], "Si2–Ti(s)": [2.72], "Si2–Si(s)": [2.73], "I3–Ti(s)": [2.83, 3.1], "I3–Si(s)": [2.91], "I4–Si(s)": [2.58], "I4–Ti(s)": [2.96]}, "own_bonds_Å": {"Cl1–Si2": 2.43, "Si2–I3": 2.88, "Si2–I4": 2.96}, "bader_charge_e": -1.0, "bader_charges_e": {"Cl1": -0.63, "Si2": 0.39, "I3": -0.38, "I4": -0.38}, "work_function_eV": {"clean": 4.95, "with_it": 4.72}, "d_band_centre_of_the_bonded_atoms_when_clean_eV": 1.01, "largest_move_of_a_slab_atom_Å": 1.21, "wavenumbers_cm-1": "105i 46 56 64 69 79 88 100 114 176 219 236", "structure_Å": "Cl1 0.00 0.00 2.19; Si2 0.96 2.14 1.53; I3 3.60 0.99 1.33; I4 -1.63 3.57 1.61; Si(s) 0.20 0.26 -0.30; Ti(s) 1.94 2.16 -1.01; Ti(s) 4.64 -0.16 -1.04; Si(s) 5.19 3.20 0.32; Ti(s) -0.68 4.55 -1.02; Si(s) -2.46 2.46 -0.57"}}, "doubts": ["Some of these results are doubtful; see the notes after them."], "notes_on_the_results": {"doubts": ["SiClI2* moves an atom of the slab by 1.19 Å, so it doesn't simply lie on the face as that was cut.", "The top moves an atom of the slab by 1.21 Å, so it doesn't simply lie on the face as that was cut."]}, "run_times": ["a search for a fragment's poses with the learned potential PET-MAD (94 atoms): 422 s on 16 vCPUs (AMD EPYC).", "a search for a step's saddles with the learned potential PET-MAD, 2 runs (94 atoms): 1,136 to 2,844 s each on 16 vCPUs (AMD EPYC, Intel Xeon).", "rev-vdW-DF2 search for a saddle and its ends in our DFT code, with the learned potential PET-MAD choosing the steps, 3 runs (94 atoms): 339 to 1,440 s each on 16 vCPUs (AMD EPYC, Intel Xeon).", "rev-vdW-DF2 relaxation of a slab in our DFT code (90 atoms): 52 s on 16 vCPUs (Intel Xeon).", "rev-vdW-DF2 single point on a slab in our DFT code, with a search for lower electronic states, 3 runs (90 to 94 atoms): 31 to 890 s each on 16 vCPUs (AMD EPYC, Intel Xeon).", "r²SCAN+rVV10 single point on a slab in our DFT code, with a search for lower electronic states, 2 runs (90 to 94 atoms): 119 to 263 s each on 16 vCPUs (AMD EPYC, Intel Xeon).", "optB88-vdW single point on a slab in our DFT code, with a search for lower electronic states, 2 runs (90 to 94 atoms): 33 to 54 s each on 16 vCPUs (AMD EPYC).", "RPBE single point on a slab in our DFT code, with a search for lower electronic states, 2 runs (90 to 94 atoms): 32 to 44 s each on 16 vCPUs (AMD EPYC).", "searches for saddles and their ends with a learned potential, and not DFT (94 atoms): 15 s on one shared H100.", "rev-vdW-DF2 force constants of an adsorbate by finite differences in our DFT code (94 atoms): 461 s on 16 vCPUs (AMD EPYC)."]}